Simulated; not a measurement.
{"subject": "Diffusion of one Pd adatom at an A step (with a square microfacet) of Ni(111)", "series": ["Adatoms at an A step (with a square microfacet) of Ni(111), in which the adatom changes", "Pd adatoms at an A step (with a square microfacet) of metals' close-packed faces, in which the substrate's metal changes"], "substrate": "The cell has Ni₈₀ and one adatom, in 10.05 × 10.36 Å at 90°, and is 24.1 Å high. It was cut from the fcc crystal (a = 3.554 Å in RPBE), with close-packed rows along x, and its lowest 40 atoms are held. The slab is the vicinal (3 2 2) face, whose straight steps have no kinks and lie only four or five rows apart. In RPBE the slab's moments of over 0.3 μB are all parallel. The clean slab was relaxed in each semilocal method, also from one random shake, which found nothing lower by over 0.02 eV. No other reconstruction was tried, whatever the real face does.", "method": {"RPBE": "Plane-wave PAW in the DFT code, with a cutoff of 420 eV (the middle of a smooth one), 3 × 3 k-points centred on Γ, Gaussian smearing of 0.15 eV extrapolated to zero, and a dipole correction. Spin is collinear, with a free moment. Each site and saddle is converged to 0.03 eV/Å on DFT's own forces, and each saddle's DFT curvature along its path is negative or nearly zero, unless a doubt says otherwise. Forces had an SCF tolerance of 1e-6 eV an atom, which is looser than the default. Each energy had the default, and the program's search for lower electronic states. In a magnetic slab that search keeps the order of the slab's moments.", "r²SCAN+rVV10": "Converged in the same way at its own lattice constant (-2.5%), with a cutoff of 510 eV. Its points began at RPBE's, and it had no search of its own for other sites or paths.", "search": "The learned potential PET-OMat-S v1.0.0 and then PET-MAD-S v1.6.0, corrected to this case's 37 RPBE points, proposed the structures. From 18 unlike places it found 6 sites and traced 4 paths between sites, and 3 exchanges with one surface atom, of which DFT followed the lowest if it came within about 0.6 eV of the hops. Every energy here is DFT's, but which sites a saddle joins, and the stability of each point in other directions, rest on that corrected potential.", "left_out": "The energies have no zero-point or thermal part, and no spin–orbit coupling. The cell is neutral, and the surface has no defects but those named."}, "known_errors": ["Against 5 measured barriers along steps, r²SCAN+rVV10's median error is 35% (0.27 eV), and against 10 measured Ehrlich–Schwoebel barriers it is 0.15 eV (120% of their mean size), with 0.68 eV the worst. PBEsol's are 39% and 136%, and RPBE's 30% and 98%. Always guessing the median measured value would err by 18% and 0.05 eV (44%), so both miss our marks. It was noticed afterwards that one measured descent probably counts from a trap at the step's brink. Counted so, r²SCAN+rVV10's median error falls to 0.10 eV (85%), which still misses. Real steps have kinks, at which descent can be easier. On flat faces, mostly of metals, r²SCAN+rVV10's barriers have a median error of 26% against 87 measurements, which misses our mark of 20%.", "Against 26 measured adsorption energies of metal atoms, nearly all on metals, r²SCAN+rVV10's median error is 26% (0.53 eV; always guessing the measured median gives 15%), and it binds too strongly in 21. That misses our mark of 10%.", "A harder search from other starts, begun on another potential, was made for 7 random cases of this sort (1 slower one had not ended, and may do worse). It changed none of 27 barriers by over 0.03 eV, and 1 more had a value in only one of the searches. Rearranged structures are only met by chance, and it met one over 0.1 eV below the usual search's lowest in none of those cases.", "In 4 random cases at steps, one more layer with a finer k-mesh and more vacuum changed barriers by a mean of 0.02 eV (4% of their mean size) and at most 0.05 eV, and adsorption energies by a mean of 0.01 eV (1% or less of their mean size) and at most 0.01 eV. It changed one case's Ehrlich–Schwoebel barriers by more, from +0.09 to -0.06 eV by a hop, and from -0.07 to -0.16 by exchange. Wider terraces weren't tried. "], "meanings": "An adsorption energy is from the clean slab and the free atom, and is negative where the atom binds. The terrace's hop runs along the step, between the first and second rows behind the edge's own. A barrier for descending counts from the lowest site at the brink, or from the terrace's if the brink has none. An Ehrlich–Schwoebel barrier is the descent's saddle less that of the terrace's hop. In an exchange the adatom takes the place of an atom of the edge, and pushes it out to the step's foot. Exchange on the terrace and along the foot isn't covered, though on some (100) faces it is the terrace's easier move.", "energies_eV": {"barrier for hopping on the terrace": {"RPBE": 0.07, "r²SCAN+rVV10": 0.1}, "barrier for hopping along the step's foot": {"RPBE": 0.336, "r²SCAN+rVV10": 0.459}, "barrier for descending by a hop": {"RPBE": 0.587, "r²SCAN+rVV10": 0.725}, "Ehrlich–Schwoebel barrier, by a hop": {"RPBE": 0.478, "r²SCAN+rVV10": 0.661}, "barrier for descending by exchange": {"RPBE": 0.465, "r²SCAN+rVV10": 0.396}, "Ehrlich–Schwoebel barrier, by exchange": {"RPBE": 0.356, "r²SCAN+rVV10": 0.332}, "energy at the step's foot, from the terrace": {"RPBE": -0.722, "r²SCAN+rVV10": -1.027}, "adsorption energy at the step's foot": {"RPBE": -3.381, "r²SCAN+rVV10": -4.738}}, "rates_per_second": {"about": "At 25, 100, 250 and 400 °C, for crossing one copy of that saddle from the site that its barrier counts from, by transition-state theory with no tunnelling or recrossing. Every method takes RPBE's prefactors, which treat the adatom alone, on a held slab, as a quantum harmonic oscillator. The prefactors haven't been checked against measurements, and an error of 0.1 eV in a barrier changes a rate 49-fold at 25 °C and 5.6-fold at 400 °C.", "hopping on the terrace": {"prefactor": "1.5e12, 1.5e12, 1.5e12, 1.5e12 (from vibrations of 2.0, 2.0 and 4.7 THz at the site, and 2.6 and 4.7 THz across the saddle)", "RPBE": "9.9e10, 1.7e11, 3.2e11, 4.5e11", "r²SCAN+rVV10": "3.1e10, 6.8e10, 1.6e11, 2.7e11"}, "hopping along the step's foot": {"prefactor": "2.9e12, 2.9e12, 2.9e12, 2.9e12 (from vibrations of 2.5, 3.2 and 4.2 THz at the site, and 2.6 and 4.4 THz across the saddle)", "RPBE": "6.1e6, 8.5e7, 1.7e9, 8.9e9", "r²SCAN+rVV10": "5.1e4, 1.8e6, 1.1e8, 1.1e9"}, "descending by a hop": {"prefactor": "1.6e12, 1.6e12, 1.6e12, 1.6e12 (from vibrations of 1.9, 2.0 and 4.7 THz at the site, and 2.5 and 4.4 THz across the saddle)", "RPBE": "1.9e2, 1.9e4, 3.6e6, 6.5e7", "r²SCAN+rVV10": "9.0e-1, 2.6e2, 1.7e5, 6.0e6"}, "descending by exchange": {"prefactor": "1.5e12, 1.5e12, 1.5e12, 1.5e12 (assumed to be that for hopping on the terrace, so these rates may be tenfold off or more)", "RPBE": "2.1e4, 7.9e5, 5.0e7, 5.0e8", "r²SCAN+rVV10": "3.1e5, 6.8e6, 2.3e8, 1.6e9"}}, "sites_and_saddles_in_RPBE": {"terrace site": {"nearest_neighbours_A": "3 Ni at 2.49", "distance_beyond_the_edge's_row_A": -3.54, "height_over_the_edge's_row_A": 2.06, "most_displaced_atom_of_the_slab": "Ni, by 0.04 Å", "adatom's_Bader_charge_e": -0.14, "adatom's_Hirshfeld_moment_muB_along_the_top_layer's": 0.21, "change_in_the_work_function_eV": -0.26, "atoms_around_the_adatom_A": "Pd 0.00 0.00 0.00; Ni 1.28 0.32 -2.11; Ni -1.28 0.32 -2.11; Ni 0.00 -1.84 -1.68; Ni 0.00 2.43 -2.50; Ni 2.51 -1.80 -1.66; Ni -2.51 -1.80 -1.66"}, "saddle on the terrace": {"energy_over_the_terrace_site_eV": 0.07, "nearest_neighbours_A": "1 Ni at 2.43, 1 Ni at 2.44, 1 Ni at 2.81, 1 Ni at 2.91", "distance_beyond_the_edge's_row_A": -3.13, "height_over_the_edge's_row_A": 2.05, "most_displaced_atom_of_the_slab": "Ni, by 0.10 Å", "adatom's_Bader_charge_e": -0.15, "adatom's_Hirshfeld_moment_muB_along_the_top_layer's": 0.21, "change_in_the_work_function_eV": -0.25, "adatom's_rough_share_of_the_motion_along_the_path": 0.97, "atoms_around_the_adatom_A": "Pd 0.00 0.00 0.00; Ni 0.61 0.75 -2.23; Ni -0.72 -1.48 -1.79; Ni 1.79 -1.36 -1.68; Ni -1.89 0.69 -2.10; Ni 0.58 -3.50 -1.38; Ni 3.11 0.72 -2.17; Ni -0.67 2.84 -2.59; Ni -3.20 -1.41 -1.75; Ni 0.58 -1.12 -3.90"}, "site at the brink": {"energy_over_the_terrace_site_eV": -0.039, "nearest_neighbours_A": "1 Ni at 2.47, 2 Ni at 2.50", "distance_beyond_the_edge's_row_A": -1.29, "height_over_the_edge's_row_A": 2.04, "most_displaced_atom_of_the_slab": "Ni, by 0.06 Å", "adatom's_Bader_charge_e": -0.17, "adatom's_Hirshfeld_moment_muB_along_the_top_layer's": 0.21, "change_in_the_work_function_eV": -0.23, "atoms_around_the_adatom_A": "Pd 0.00 0.00 0.00; Ni 0.00 -1.73 -1.76; Ni -1.27 0.42 -2.11; Ni 1.28 0.42 -2.11; Ni -2.51 -1.66 -1.72; Ni 2.51 -1.66 -1.72; Ni 0.00 2.51 -2.51"}, "saddle of the descent by a hop": {"energy_over_the_terrace_site_eV": 0.549, "nearest_neighbours_A": "2 Ni at 2.41", "distance_beyond_the_edge's_row_A": 1.04, "height_over_the_edge's_row_A": 1.77, "most_displaced_atom_of_the_slab": "Ni, by 0.06 Å", "adatom's_Bader_charge_e": -0.13, "adatom's_Hirshfeld_moment_muB_along_the_top_layer's": 0.23, "change_in_the_work_function_eV": -0.19, "adatom's_rough_share_of_the_motion_along_the_path": 0.97, "atoms_around_the_adatom_A": "Pd 0.00 0.00 0.00; Ni -1.31 0.66 -1.92; Ni 1.31 0.66 -1.92; Ni 0.00 2.72 -2.28; Ni -1.26 -1.26 -3.49; Ni 1.26 -1.26 -3.49; Ni 0.00 0.86 -3.99"}, "saddle of the descent by exchange": {"energy_over_the_terrace_site_eV": 0.427, "nearest_neighbours_A": "1 Ni at 2.42, 1 Ni at 2.50, 1 Ni at 2.57, 1 Ni at 2.68", "distance_beyond_the_edge's_row_A": -0.46, "height_over_the_edge's_row_A": 1.45, "most_displaced_atom_of_the_slab": "Ni, by 1.40 Å, with its neighbours 1 Ni at 2.23, 1 Ni at 2.32, 1 Pd at 2.42, 1 Ni at 2.55, 1 Ni at 2.59 Å", "adatom's_Bader_charge_e": -0.26, "adatom's_Hirshfeld_moment_muB_along_the_top_layer's": 0.24, "change_in_the_work_function_eV": -0.13, "adatom's_rough_share_of_the_motion_along_the_path": 0.27, "atoms_around_the_adatom_A": "Pd 0.00 0.00 0.00; Ni -0.86 -1.93 -1.18; Ni 1.11 1.41 -1.74; Ni -1.42 1.35 -1.67; Ni 2.25 -0.69 -1.28; Ni -2.80 -0.67 -1.26; Ni 1.07 -0.54 -3.36; Ni -1.39 -0.56 -3.30; Ni -0.17 3.47 -2.12; Ni -0.08 -2.74 -3.10; Ni -0.17 1.62 -3.82"}, "site at the step's foot": {"energy_over_the_terrace_site_eV": -0.722, "nearest_neighbours_A": "2 Ni at 2.55, 2 Ni at 2.58, 1 Ni at 2.60", "distance_beyond_the_edge's_row_A": 2.26, "height_over_the_edge's_row_A": 0.15, "most_displaced_atom_of_the_slab": "Ni, by 0.04 Å", "adatom's_Bader_charge_e": -0.22, "adatom's_Hirshfeld_moment_muB_along_the_top_layer's": 0.24, "change_in_the_work_function_eV": -0.09, "atoms_around_the_adatom_A": "Pd 0.00 0.00 0.00; Ni -1.29 0.25 -2.18; Ni 1.29 0.25 -2.18; Ni -1.27 2.17 -0.57; Ni 1.27 2.17 -0.57; Ni 0.00 -1.88 -1.79; Ni 0.00 2.39 -2.66; Ni 2.51 -1.87 -1.79; Ni -2.52 -1.87 -1.79"}, "saddle along the step's foot": {"energy_over_the_terrace_site_eV": -0.386, "nearest_neighbours_A": "1 Ni at 2.43, 1 Ni at 2.58, 2 Ni at 2.64", "distance_beyond_the_edge's_row_A": 2.65, "height_over_the_edge's_row_A": 0.11, "most_displaced_atom_of_the_slab": "Ni, by 0.15 Å", "adatom's_Bader_charge_e": -0.18, "adatom's_Hirshfeld_moment_muB_along_the_top_layer's": 0.22, "change_in_the_work_function_eV": -0.1, "adatom's_rough_share_of_the_motion_along_the_path": 0.93, "atoms_around_the_adatom_A": "Pd 0.00 0.00 0.00; Ni 0.00 0.66 -2.34; Ni 0.00 2.50 -0.62; Ni 1.25 -1.48 -1.79; Ni -1.25 -1.48 -1.79; Ni 2.51 0.63 -2.18; Ni -2.51 0.63 -2.18; Ni 2.51 2.54 -0.61; Ni -2.51 2.54 -0.61; Ni 0.00 -3.62 -1.40; Ni 1.26 2.78 -2.70; Ni -1.27 2.78 -2.70; Ni 0.00 -1.17 -3.98"}}, "clean_surface": {"work_function_eV": {"RPBE": 4.68, "r²SCAN+rVV10": 4.78}, "largest_Hirshfeld_moment_of_an_atom_muB": {"RPBE": 0.77, "r²SCAN+rVV10": 0.92}}, "free_atom": {"moment_muB": {"RPBE": 0.0, "r²SCAN+rVV10": 0.0}}, "run_times": ["r²SCAN+rVV10 relaxation of a bulk metal in the DFT code (1 atoms): 9 s on 8 vCPUs (AMD EPYC).", "r²SCAN+rVV10 relaxation of a clean slab (80 atoms): 1,512 s on 16 vCPUs (Intel Xeon 6975P-C).", "RPBE relaxation of a bulk metal in the DFT code (1 atoms): 8 s on 8 vCPUs (AMD EPYC).", "RPBE relaxation of a clean slab, 2 runs (80 atoms): 69 to 337 s each on 16 vCPUs (AMD EPYC).", "search for sites and paths on the learned potential PET-OMat-S v1.0.0 (81 atoms): 399 s on 8 vCPUs (Intel Xeon).", "RPBE single points that steer the search in the DFT code, 10 runs (81 atoms): 15 to 18 s each on one H100.", "search for sites and paths on the learned potential PET-MAD-S v1.6.0, corrected to the DFT points so far (81 atoms): 483 s on 16 vCPUs (AMD EPYC).", "search for sites and paths on the learned potential PET-MAD-S v1.6.0, corrected to the DFT points so far, 3 runs (81 atoms): 141 to 307 s each on 8 vCPUs (Intel Xeon).", "RPBE points that settle a minimum, and its search for lower states, in the DFT code, 4 runs (81 atoms): 27 to 41 s each on one H100.", "RPBE points that settle a saddle, and its search for lower states, in the DFT code, 4 runs (81 atoms): 33 to 53 s each on one H100.", "RPBE single point of a clean slab, with the search for lower states, in the DFT code (80 atoms): 314 s on 16 vCPUs (AMD EPYC).", "RPBE states of a free atom in the DFT code (1 atoms): 18 s on 8 vCPUs (AMD EPYC).", "RPBE single points for the adatom's vibrations in the DFT code, 6 runs (81 atoms): 27 to 37 s each on one H100.", "r²SCAN+rVV10 single point of a clean slab, with the search for lower states, in the DFT code (80 atoms): 855 s on 16 vCPUs (Intel Xeon).", "r²SCAN+rVV10 states of a free atom in the DFT code (1 atoms): 108 s on 8 vCPUs (AMD EPYC).", "r²SCAN+rVV10 points that settle a minimum, and its search for lower states, in the DFT code, 3 runs (81 atoms): 44 to 67 s each on one H100.", "r²SCAN+rVV10 points that settle a saddle, and its search for lower states, in the DFT code, 4 runs (81 atoms): 54 to 110 s each on one H100."]}